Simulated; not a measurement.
{"formula": "Lu3Ni5O12", "space_group": "Ia-3d", "property": "magnetic ordering temperature, exchange couplings and magnons", "method": {"name": "r²SCAN linear response, with a classical Monte Carlo", "program": "The DFT code and UppASD 6.0.2"}, "notes": ["These values belong to the calculated collinear order, which may well not be the real one, and another order would have others.", "The spins are turned slightly, with all the electrons free to relax, and the energy is mapped on E = −Σ J e·e over pairs of unit vectors, so a positive J favours parallel spins.", "The response leaves out the U with which the crystal was relaxed.", "The model leaves out anisotropy, which can hold a collinear order against a small gain.", "The Curie–Weiss temperature is much rougher than an ordering temperature, and can have the wrong sign where couplings compete.", "A coupling's neighbours are the number of such pairs that an atom of its first site has, on average.", "An element's sites are numbered as they come in the structure.", "The remaining notes are on the crystal's structure and ground state.", "In our tests on oxides of divalent Mn or Ni, the gap in r²SCAN with a U was mostly too narrow, by up to 1.8 eV.", "r²SCAN+U can choose the wrong magnetic order, or give one to a crystal that really has none."], "caution": "Some of these results are doubtful; see the notes after them.", "structure": {"cell": {"a": 12.072}, "sites": [["Lu", "24c", 0.125, 0, 0.25], ["Ni", "16a", 0, 0, 0], ["Ni", "24d", 0.375, 0, 0.25], ["O", "96h", 0.0256, 0.0568, 0.6497]], "relaxed_in": "r²SCAN+U (U = 2.4 eV on Ni)", "starting_structure": "a calculated one from the Alexandria database"}, "values": {"neel_temperature_K": null, "mean_field_temperature_K": null, "curie_weiss_temperature_K": -213, "model_keeps_the_order": false, "magnon_bandwidth_meV": null, "mean_spins_with_what_they_induce_μB": {"Ni1": 0.81, "Ni2": 2.72}, "chief_couplings": [{"pair": "Ni1–Ni2", "distance_Å": 3.37, "neighbours": 2, "spins": "opposed", "J_meV": -25.5}, {"pair": "Ni1–Ni2", "distance_Å": 3.37, "neighbours": 1, "spins": "opposed", "J_meV": -14.1}, {"pair": "Ni1–Ni2", "distance_Å": 3.37, "neighbours": 3, "spins": "33% opposed", "J_meV": -3.1}, {"pair": "Ni2–Ni2", "distance_Å": 3.7, "neighbours": 2, "spins": "opposed", "J_meV": -4.5}, {"pair": "Ni2–Ni2", "distance_Å": 3.7, "neighbours": 2, "spins": "33% opposed", "J_meV": -1.3}, {"pair": "Ni2–Ni2", "distance_Å": 5.65, "neighbours": 8, "spins": "67% opposed", "J_meV": {"from": -5.3, "to": -2.4}}, {"pair": "Ni2–Ni2", "distance_Å": 6.75, "neighbours": 8, "spins": "17% opposed", "J_meV": {"from": -0.7, "to": 5.3}}, {"pair": "Ni1–Ni1", "distance_Å": 5.23, "neighbours": 1, "spins": "opposed", "J_meV": 4.6}, {"pair": "Ni1–Ni1", "distance_Å": 5.23, "neighbours": 1, "spins": "opposed", "J_meV": 1.9}, {"pair": "Ni1–Ni1", "distance_Å": 5.23, "neighbours": 6, "spins": "33% opposed", "J_meV": -0.2}, {"pair": "Ni1–Ni1", "distance_Å": 6.04, "neighbours": 4, "spins": "opposed", "J_meV": -2.4}, {"pair": "Ni1–Ni1", "distance_Å": 6.04, "neighbours": 2, "spins": "parallel", "J_meV": -1.2}]}, "ground_state": {"method": "r²SCAN+U", "program": "dft", "energy_above_hull_meV_per_atom": 116, "magnetic_order": "antiferromagnetic", "kind_of_order_is_decided_in_this_method": false}, "notes_on_the_results": {"notes": ["In this calculation it is an insulator, with a gap of 0.33 eV. That is judged on a k-mesh, between whose points so narrow a gap may close. The moment on O (0.20 μB) counts as induced, and not as a spin. Induced moments are by Hirshfeld's partitioning.", "All of one atom's couplings add up to: Ni1 +65.2, Ni2 +71.2 meV. In such a sum each counts as positive where it favours this order. The model fades them out between 7 and 14 Å, and each sum is of the faded ones, though the chief couplings are given whole. Pairs that the crystal's symmetry relates have different couplings in this order, which no Heisenberg model on a rigid lattice would give. One cause may be that the order strains the cell, so that the pairs' lengths differ from those listed by up to 0.09 Å. The couplings are therefore averaged for all but the magnons, and then add up to: Ni1 +21.2, Ni2 +42.6 meV. In the model, parallel spins lie 56 meV per spin above this order, with the structure held.", "Cooled in UppASD, the model ends in a spiral or canted state, 5.3 meV per spin below this order. That gain is 23.9% of the cooled state's energy. In that state the Ni1–Ni2 pairs at 3.37 Å that are parallel in this order have a mean cosine of −0.58, and the Ni1–Ni2 pairs at 3.37 Å that are opposed in this order have a mean cosine of −0.58.", "In a classical Monte Carlo (UppASD) the cooled state orders at 82 K, against 174 K in mean field. Since that state isn't the collinear order that was calculated, neither of its temperatures is given as a value. Couplings from small turns may not hold so far from the calculated order, so they suggest only that turning some spins would lower it.", "The response is on a k-mesh of 32 points, with a smearing of 0.05 eV.", "With the same couplings, quantum spins that all had one S would have mean-field and Curie–Weiss temperatures (S + 1)/S times as large as these classical ones. But the model's moments differ in size, and if the real spins do too, no such factor holds.", "For Cr, Mn, Fe and Ni, r²SCAN's couplings are usually too strong (judging by Alaei et al., arXiv:2504.15764). Classical spins order too low, which partly hides that in the temperature.", "The remaining notes are on the crystal's structure and ground state.", "The magnetic order is undecided, since the order that was lowest in rougher runs has no final run on this structure.", "The pattern of the opposed spins is in doubt, since the order that was lowest in rougher runs seems to lack a change of structure by which the ground state gained.", "In its magnetic order, a distortion strains the crystal by up to 0.2% and shifts atoms by up to 0.09 Å, which is averaged out in the structure that is given."]}, "run_times": {"this_property": ["r²SCAN single point (80 atoms, 3×3×3 k-mesh, spin-polarised, light settings): 3.4 min on 16 vCPUs (AMD EPYC).", "r²SCAN single point with exchange couplings (80 atoms, 32 k-points, spin-polarised): 30 min on 60 vCPUs (Intel Xeon).", "UppASD, classical Heisenberg Monte Carlo temperature scan with the model's ground state and spin waves (20 spins and 2,724 couplings per cell, supercells of some thousands of spins): 2.6 min on 2 vCPUs (AMD EPYC).", "Together these used 31 vCPU-hours."]}}